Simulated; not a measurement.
{"formula": "Cr2NiIr8", "space_group": "C2/m", "property": "relaxed structure and formation energy", "method": {"name": "r²SCAN", "program": "dft", "known_error": "On magnetic metals in our tests, it missed measured formation enthalpies by 0.08 eV per atom and volumes by 2% on average. Its competing phases and elements may have used any of our builds. Put on one zero, their energies agreed within 0.13 meV per atom in nine of ten, but about one magnetic run in fifty ended in another state."}, "notes": ["A learned potential took the relaxation's first steps, and DFT finished it. No distortion of lower symmetry was looked for, except any that an order of spins or orbitals brings, so the crystal may be unstable against one.", "The values with spin–orbit coupling rest on a further run, with no atom moved and the spins started along c. All the others leave it out.", "The hull is built from a list of measured and predicted phases of these elements, in the same method. Most of those were relaxed by a learned potential and then loosely by DFT, which in a few left the potential's cell as it was.", "In our tests the cohesive energies of 22 transition metals missed by 0.4 eV per atom on average, and a compound carries its elements' errors in proportion.", "The states at the Fermi level are averaged over about 0.1 eV.", "A label such as Ir1 counts that element's sites, in the structure's order.", "The formation energy is relative to antiferromagnetic bcc Cr, ferromagnetic fcc Ni and fcc Ir.", "Our list of phases has no other structure of this formula, so none was compared.", "r²SCAN puts the magnetic metals Cr, Fe and Co too low in energy beside many of their compounds, so one that has been made can seem unstable, most of all where that element is among its competing phases. In our tests, the formation energies of CoSb, Co₂P, Zr₂Co, HfCo₂, FeGe, FeSi and Cr₃Si lay about 0.1 to 0.2 eV per atom above measured ones, but those of Pt's alloys with Cr or Fe (CrPt₃, FePt, FePt₃ and Fe₃Pt) lay about as far below.", "r²SCAN can give a metal moments that are too large, or that the real one lacks, and can choose the wrong order."], "structure": {"cell": {"a": 13.659, "b": 3.79, "c": 6.006, "beta": 105.28}, "sites": [["Cr", "4i", 0.2694, 0, 0.3575], ["Ni", "2a", 0, 0, 0], ["Ir", "4i", 0.0934, 0, 0.4554], ["Ir", "4i", 0.1814, 0, 0.9058], ["Ir", "4i", 0.3608, 0, 0.8129], ["Ir", "4i", 0.4543, 0, 0.2707]], "relaxed_in": "r²SCAN", "before_relaxation": {"source": "a calculated one from the Alexandria database", "space_group": "C2/m", "cell": {"a": 13.723, "b": 3.795, "c": 6.035, "beta": 105.21}, "sites": [["Cr", "4i", 0.2689, 0, 0.3558], ["Ni", "2a", 0, 0, 0], ["Ir", "4i", 0.0972, 0, 0.4595], ["Ir", "4i", 0.1825, 0, 0.9035], ["Ir", "4i", 0.359, 0, 0.8065], ["Ir", "4i", 0.4546, 0, 0.2708]]}}, "values": {"formation_energy_eV_per_atom": -0.108, "energy_above_hull_meV_per_atom": 80, "cohesive_energy_eV_per_atom": 6.35, "band_gap_eV": 0.0, "states_at_fermi_level_per_eV_per_atom": 0.92, "unenhanced_sommerfeld_coefficient_mJ_per_K2_per_mol_of_atoms": 2.17, "density_g_per_cm3": 18.83, "volume_Å3_per_atom": 13.63, "magnetic_order": "antiferromagnetic", "kind_of_order_is_decided_in_this_method": true, "net_moment_μB_per_formula_unit": 0.0, "formation_energy_with_spin_orbit_eV_per_atom": -0.114, "band_gap_with_spin_orbit_eV": 0.0, "states_at_fermi_level_with_spin_orbit_per_eV_per_atom": 0.93, "dimensions_of_bonding": 3, "is_polar": false, "nearest_neighbours_Å": {"Cr–Ir": 2.62, "Ir–Ir": 2.65, "Ni–Ir": 2.68}, "neighbours": {"Cr": "10 Ir at 2.62 to 2.71 Å and 2 Cr at 2.70 Å [cuboctahedron]", "Ni": "12 Ir (6 at 2.68, 2 at 2.70 and 4 at 2.71 Å) [cuboctahedron]", "Ir1": "3 Cr (1 at 2.62 and 2 at 2.69 Å), 8 Ir at 2.66 to 2.74 Å and 1 Ni at 2.70 Å [cuboctahedron]", "Ir2": "8 Ir at 2.65 to 2.70 Å, 3 Cr (1 at 2.66 and 2 at 2.67 Å) and 1 Ni at 2.68 Å [cuboctahedron]", "Ir3": "3 Cr (2 at 2.62 and 1 at 2.69 Å), 7 Ir at 2.65 to 2.71 Å and 2 Ni at 2.71 Å [cuboctahedron]", "Ir4": "9 Ir (2 at 2.67, 3 at 2.70 and 4 at 2.71 Å), 2 Ni at 2.68 Å and 1 Cr at 2.71 Å [cuboctahedron]"}, "shortest_distances_of_other_pairs_Å": {"Cr–Ni": 3.74, "Ni–Ni": 3.79}, "lowest_mixture_of_other_formulas": [{"formula": "CrIr3", "space_group": "Pm-3m", "share_of_atoms": 0.636, "formation_energy_eV_per_atom": -0.249, "structure_is_from": "the Materials Project"}, {"formula": "CrIr7", "space_group": "Fm-3m", "share_of_atoms": 0.182, "formation_energy_eV_per_atom": -0.14, "structure_is_from": "Alexandria"}, {"formula": "NiIr", "space_group": "I4_1/amd", "share_of_atoms": 0.182, "formation_energy_eV_per_atom": -0.021, "structure_is_from": "Alexandria"}], "energy_above_that_mixture_meV_per_atom": 80}, "run_times": {"relaxation_and_ground_state": ["The learned potential PET-OMat, first guess at the structure, which DFT may not use (11 atoms): 8 s on 4 vCPUs (AMD EPYC).", "r²SCAN single point (11 atoms, 72 k-points, spin-polarised): 87 s on 4 vCPUs (Intel Xeon).", "r²SCAN single point (11 atoms, 336 k-points, spin-polarised, light settings): 86 s on 16 vCPUs (Intel Xeon).", "r²SCAN relaxation, 4 runs (spin-polarised): from 19 s to 1.9 min (both of those: 22 atoms, 120 k-points, 6 steps) on 16 vCPUs, summing to 3.6 min.", "r²SCAN single point (11 atoms, 336 k-points, light settings): 19 s on 4 vCPUs (Intel Xeon).", "r²SCAN single point, 18 runs (spin-polarised): from 8 s (11 atoms, 336 k-points, light settings) to 1.9 min (22 atoms, 192 k-points, light settings) on 16 vCPUs, summing to 9.8 min.", "r²SCAN single point with band energies (22 atoms, 320 k-points, bands at 226 k-points, spin-polarised): 2.8 min on 16 vCPUs (Intel Xeon).", "r²SCAN single point with density of states (22 atoms, 70 k-points, 560-point k-mesh for the density of states, spin-polarised): 2.4 min on 16 vCPUs (Intel Xeon).", "r²SCAN+SOC single point with density of states (22 atoms, 70 k-points, 560-point k-mesh for the density of states): 1.8 min on 16 vCPUs (AMD EPYC).", "Together these used 6.0 vCPU-hours."]}}